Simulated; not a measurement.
{"formula": "CaWO4", "space_group": "I4_1/a", "property": "surface energy and band edges", "of": {"face": "(0 0 1)", "termination": "2 O, with CaW at 0.98 Å beneath it as cut"}, "method": {"name": "r²SCAN on a slab, with HSE06 for the band edges that are marked so", "program": "dft", "known_error": "In our tests on ten faces, ionisation energies were on average 0.4 eV off in HSE06 and 0.8 in r²SCAN, and up to 1.1 and 1.7 too low (MgO), and seven faces' affinities 0.3 and 0.4 eV off on average, and up to 0.9 and 1.2; the surface energy is untested."}, "notes": ["The cut breaks 14.6 Ca–O (2.44 Å) bonds per nm², for the two new faces together.", "The slab is bare and stoichiometric. A learned potential (PET-OMat) chose its cut and starting positions, from which r²SCAN relaxed it, with its middle held. A reconstruction may have been missed.", "The values leave out spin–orbit coupling.", "The remaining notes are on the crystal's structure and ground state.", "In a wide-gap oxide of Ti, V, Nb, Ta, Mo or W, the gap in r²SCAN is typically 0 to 15% below the measured edge of absorption, by our tests."], "values": {"surface_energy_J_per_m2": 0.59, "ionisation_energy_eV": 7.92, "electron_affinity_eV": 3.31, "ionisation_energy_hse06_eV": 8.68, "electron_affinity_hse06_eV": 2.98, "gap_at_face_eV": 4.6, "tensile_surface_stress_averaged_over_directions_N_per_m": 1.2, "outer_atoms_move_out_from_slab_middle_A": {"O": -0.05}}, "structure": {"origin_choice": 2, "cell": {"a": 5.243, "c": 11.341}, "sites": [["Ca", "4a", 0, 0.25, 0.125], ["W", "4b", 0, 0.25, 0.625], ["O", "16f", 0.1535, 0.0087, 0.711]], "relaxed_in": "r²SCAN", "starting_structure": "a calculated one from the Materials Project", "slab": {"atoms": 36, "thickness_A": 17.0, "surface_cell": {"a": 5.24, "b": 5.24, "gamma": 90.0}}}, "ground_state": {"method": "r²SCAN", "program": "dft", "energy_above_hull_meV_per_atom": 0, "magnetic_order": "none"}, "notes_on_the_results": {"notes": ["The remaining notes are on the crystal's structure and ground state.", "The crystal's relaxation began in space group C2/c with 12 atoms in the primitive cell, and ended within 0.03 Å of the higher symmetry of space group I4_1/a.", "An estimate puts this formula's other structure higher. It rests on a stored DFT result in the DFT code's r²SCAN+rVV10, shifted by a fit to the scale of the DFT code's r²SCAN. Only the shift depends on a structure that a learned potential relaxed."]}, "run_times": {"this_property": ["The learned potential PET-OMat, first guess at the structure, which DFT may not use (12 atoms): 7 s on 4 vCPUs (Intel Xeon).", "The learned potential PET-OMat, screening and relaxations of candidate slabs, 3 runs (at most 128 atoms): from 1.7 min (1 face) to 11 min (12 faces) on 16 vCPUs (AMD EPYC), summing to 15 min.", "r²SCAN relaxation in a fixed cell, 8 runs (cell with vacuum): from 24 s (24 atoms, 16 k-points, 7 steps) to 2.3 min (60 atoms, 12 k-points, 5 steps) on 16 vCPUs, summing to 11 min.", "r²SCAN single point, 7 runs: from 5 s (12 atoms, 80 k-points) to 22 s (36 atoms, 6 k-points, cell with vacuum) on 4 vCPUs (AMD EPYC), summing to 81 s.", "r²SCAN single point, 8 runs (cell with vacuum): from 10 s (48 atoms, 4 k-points) to 91 s (60 atoms, 12 k-points) on 16 vCPUs, summing to 4.2 min.", "r²SCAN single point with band energies, 4 runs (cell with vacuum): from 21 s (36 atoms, 16 k-points, bands at 38 k-points) to 1.8 min (72 atoms, 9 k-points, bands at 20 k-points) on 16 vCPUs (AMD EPYC), summing to 4.8 min.", "r²SCAN single point with band energies, 2 runs (12 atoms, bands at 1 k-point): 2 s (32 k-points) and 3 s (4×4×4 k-mesh) on 4 vCPUs (AMD EPYC).", "HSE06 single point with band energies (12 atoms, 32 k-points, bands at 1 k-point): 18 s on 16 vCPUs (AMD EPYC).", "HSE06 single point, 4 runs (cell with vacuum): from 91 s (24 atoms, 9 k-points) to 8.8 min (48 atoms, 4 k-points) on 16 vCPUs, summing to 17 min.", "Together these used 14 vCPU-hours.", "These runs were for 4 cuts of its faces together."]}}